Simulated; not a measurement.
{"material": "amorphous B₅₆H₄₄ at 1.771 g/cm³", "nominal_atomic_percent": {"B": 56.0, "H": 44.0}, "how_its_cells_were_made": "Learned potentials (NEPs) cooled 6 melts of about 145 atoms (starting temperature 2000 to 2200 K) at 4.5 to 4.8 K/ps, at the stated density. Of several coolings of each, the amorphous one of lowest energy was annealed by the learned potential PET-MAD. The amorphous ones were 6 from NEP89. VASP, in r²SCAN+rVV10 without spin, then relaxed each glass's atoms at 0 K. Springs hindered gas molecules from forming while it was hot. The density is an input. So fast a quench leaves far more dangling bonds than a real film has, and the composition may really crystallise or unmix.", "remarks": ["Some of these results are doubtful; see the notes after them."], "cell": "Number 2 of 3. One cell's values scatter about the glass's.", "atoms_in_the_cell": {"B": 80, "H": 64}, "structure": {"method": "A learned potential's quench, last relaxed in r²SCAN+rVV10 by our DFT code.", "cubic_cell_side_angstrom": 9.551, "positions_angstrom": {"B": [[5.94, 8.06, 3.36], [4.28, 8.07, 7.57], [3.5, 2.27, 8.91], [7.45, 2.18, 3.85], [3.9, 0.45, 1.62], [1.3, 4.99, 5.55], [2.68, 1.06, 7.85], [1.66, 6.65, 5.12], [6.57, 5.64, 7.73], [2.28, 7.07, 3.63], [8.51, 7.87, 4.62], [7.75, 8.33, 6.17], [7.37, 7.14, 3.55], [2.53, 5.92, 2.34], [5.92, 0.37, 8.99], [7.17, 8.07, 2.17], [3.67, 7.57, 9.05], [8.7, 1.2, 4.77], [2.18, 0.2, 0.97], [3.12, 4.58, 1.45], [9.29, 6.5, 7.82], [4.29, 5.58, 2.19], [6.53, 7.93, 4.97], [5.18, 9.31, 0.81], [6.04, 1.32, 3.5], [7.45, 6.64, 0.61], [7.18, 4.13, 9.09], [4.77, 1.5, 0.29], [8.97, 4.17, 9.53], [5.61, 9.42, 4.4], [4.62, 3.85, 5.01], [4.17, 3.01, 3.55], [4.67, 1.31, 8.01], [7.07, 3.99, 7.34], [3.56, 8.49, 0.98], [8.73, 1.41, 3.05], [8.2, 9.54, 2.09], [8.69, 8.02, 2.86], [0.32, 3.72, 7.94], [6.59, 1.24, 5.15], [3.81, 0.06, 7.06], [7.21, 1.46, 2.28], [3.3, 7.01, 5.01], [6.62, 7.1, 8.72], [8.31, 7.42, 8.94], [6.3, 5.53, 9.49], [0.93, 4.02, 4.08], [8.26, 3.09, 8.29], [9.1, 9.23, 5.54], [7.98, 5.44, 6.59], [3.13, 3.04, 2.17], [1.19, 5.68, 3.63], [3.17, 1.85, 1.01], [5.39, 8.25, 8.87], [2.63, 8.6, 7.85], [3.34, 2.76, 5.07], [6.18, 9.53, 2.31], [4.2, 5.51, 5.21], [9.09, 6.0, 0.28], [7.85, 0.55, 6.23], [7.68, 5.0, 0.93], [7.7, 7.09, 7.37], [4.58, 3.94, 2.16], [3.94, 6.41, 3.58], [1.77, 4.2, 2.53], [2.72, 5.85, 6.15], [0.18, 5.06, 6.89], [2.18, 8.29, 9.53], [8.6, 3.74, 6.72], [2.19, 2.75, 3.66], [1.5, 0.11, 8.78], [5.4, 9.37, 7.42], [1.79, 3.3, 5.31], [4.95, 4.88, 3.63], [1.96, 1.62, 9.39], [2.91, 0.97, 6.0], [9.29, 9.39, 3.74], [0.6, 5.22, 8.6], [6.38, 9.33, 6.06], [3.2, 4.18, 6.05]], "H": [[2.04, 8.13, 3.18], [0.03, 2.01, 2.5], [0.31, 6.29, 1.1], [7.42, 5.97, 3.48], [1.7, 5.45, 8.96], [1.39, 0.18, 1.84], [3.58, 7.82, 1.91], [2.98, 4.65, 0.29], [2.08, 1.62, 6.83], [0.15, 5.95, 3.16], [6.15, 3.41, 6.97], [3.8, 0.52, 2.8], [5.17, 5.27, 0.07], [5.57, 3.6, 1.65], [1.36, 7.5, 0.23], [5.08, 2.22, 7.38], [7.16, 2.14, 1.33], [2.74, 6.12, 7.29], [1.9, 8.19, 7.02], [7.4, 3.35, 4.0], [9.35, 3.74, 3.97], [3.78, 8.02, 5.35], [9.1, 6.88, 4.85], [3.91, 1.76, 5.66], [1.77, 1.67, 3.46], [0.6, 9.2, 6.06], [8.71, 8.49, 9.19], [3.62, 3.41, 8.69], [6.44, 3.17, 9.33], [8.64, 3.15, 5.73], [9.32, 3.43, 0.83], [5.15, 5.81, 5.83], [6.64, 7.4, 1.27], [2.22, 0.49, 5.19], [8.75, 0.06, 1.04], [3.64, 6.4, 9.16], [3.42, 3.91, 7.17], [7.05, 0.69, 9.07], [4.92, 1.94, 3.38], [0.02, 7.52, 2.28], [0.54, 7.3, 7.45], [4.54, 7.18, 6.9], [5.89, 7.05, 5.41], [0.87, 3.99, 1.8], [7.71, 5.59, 5.45], [0.99, 2.23, 0.1], [4.43, 9.45, 4.49], [5.56, 2.3, 0.64], [0.03, 1.89, 5.08], [1.02, 7.46, 5.66], [1.16, 2.91, 7.89], [0.37, 0.05, 8.47], [6.1, 5.03, 3.72], [0.9, 9.39, 3.58], [5.66, 3.58, 5.44], [1.13, 2.62, 5.98], [5.47, 5.51, 7.32], [2.11, 6.57, 1.46], [4.96, 6.29, 1.55], [8.31, 1.98, 8.66], [7.57, 4.52, 2.01], [8.06, 1.15, 7.21], [4.82, 7.5, 3.23], [5.94, 2.01, 5.74]]}}, "density": {"method": "It's an input.", "g_per_cm3": 1.77}, "pressure": {"method": "The static pressure at that density, in r²SCAN+rVV10 by our DFT code.", "known_error": "It was within 1.5 GPa of VASP's in 19 films. It depends on the quench, and isn't a prediction of a deposited film's stress.", "caution": "Some of these results are doubtful; see the notes after them.", "gpa": 14.5, "notes_on_the_results": {"caution": ["At this density the quenched network is strongly compressed, so the values below aren't those of a film that is free of stress."]}}, "thermal_conductivity": {"method": "Calculated by the harmonic theory of Allen and Feldman, in r²SCAN+rVV10 without spin, by our plane-wave PAW DFT code. That relaxed the cell's atoms again at its volume, to 0.003 eV/Å, and found its force constants by perturbation theory, at 500 eV and the k-point (¼, ¼, ¼). They were interpolated to 4×4×4 wavevectors. The long-ranged forces of the Born charges are left out in this cell, where the filled and empty levels at that k-point, which may be a defect's, lie within 0.5 eV, and the levels there are smeared by 0.05 eV. A mode's diffusivity sums its couplings to the others by the heat flux, and we gave that sum's delta function a Gaussian's standard deviation of 2 meV, which is four spacings of the lower half of the modes. The modes have Bose–Einstein statistics, and the structure is frozen at every temperature. Anharmonicity, the long free paths of sound waves, any electrons' heat and a film's interfaces are left out.", "known_error": "It failed its check, and can read far too low. For 17 films of silicon nitride, silicon and carbon at room temperature, it gave a median 0.7 of the measured value, and 0.4 to 1.0 for eight in ten. It told them apart no better than one constant does. Hydrogenated silicon came out at a third of the measured value, and a bulk diamond-like carbon at under a tenth. Three carbon films read 0.8 to 1.5 at room temperature, and 0.4 to 0.9 at 100 K.", "cautions": ["Some of these results are doubtful; see the notes after them."], "at_300_k_w_per_m_k": 0.745, "along_x_y_and_z_at_300_k_w_per_m_k": [0.662, 0.744, 0.83], "by_temperature_w_per_m_k": {"100 K": 0.295, "150 K": 0.414, "200 K": 0.53, "250 K": 0.643, "300 K": 0.745, "400 K": 0.907, "500 K": 1.02, "600 K": 1.09}, "notes_on_the_results": {"cautions": ["In this cell, halving or doubling the Gaussian changes the value at 100 K by 25%."]}}, "notes_on_the_results": {"remarks": ["At this density 3 of the 6 melts ended with a large hole, or with no network that runs through the cell in all three directions, and are left out."]}, "run_times": ["r²SCAN+rVV10 relaxation, perturbation theory and Allen–Feldman sums in our DFT code (144 atoms): 396 s on 16 vCPUs (AMD EPYC)."]}